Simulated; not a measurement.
{"formula": "YNi2B2C", "space_group": "I4/mmm", "property": "the elastic constants, and the bulk, shear and Young's moduli", "method": {"name": "small strains, starting from the crystal as relaxed in PBE+D3", "program": "our DFT code", "run_in": "PBE+D3", "as_run": ["Our DFT code strained the relaxed crystal, in PBE+D3."], "in_general": "The cell is strained slightly along each independent direction, its atoms are relaxed, and the elastic constants are read from the stresses, in the ground state's own method and magnetic order. The moduli are Hill's means for a dense polycrystal at 0 K. They say how a perfect crystal gives at first, and nothing of when it yields or breaks. Our DFT code, VASP or ABINIT gives the forces and stresses, and our own scripts fit the constants to them. Outside our DFT code they also relax the atoms, and they correct VASP's stress for its cutoff."}, "notes": ["Our DFT code strained the relaxed crystal, in PBE+D3."], "values": {"bulk_modulus_in_GPa": 195, "shear_modulus_in_GPa": 79, "Young's_modulus_in_GPa": 209}, "structure": {"cell": {"a": 3.511, "c": 10.328}, "sites": [["Y", "2a", 0, 0, 0], ["Ni", "4d", 0, 0.5, 0.25], ["B", "4e", 0, 0, 0.3559], ["C", "2b", 0, 0, 0.5]], "relaxed_in": "PBE+D3", "starting_structure": "a calculated one from the Materials Project"}, "notes_on_the_results": {"notes": ["Elastic constants in GPa (atoms relaxed under strains of about 2%, x along a and y in the plane of a and b): C₁₁ = 295, C₁₂ = 148, C₁₃ = 146, C₃₃ = 284, C₄₄ = 63.9, C₆₆ = 139.", "A polycrystal, by Hill's mean: bulk modulus 195 GPa, shear modulus 79.0 GPa, Young's modulus 209 GPa, Poisson's ratio 0.32."]}, "run_times": {"this_calculation": ["Our DFT code, PBE+D3 relaxation in a fixed cell for the elastic constants, 4 runs (6 atoms, 19×19×19 k-mesh): from 26 s to 56 s (both of those: 4 steps) on 16 vCPUs, summing to 3.0 min."]}}